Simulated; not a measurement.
{"formula": "Ti8TaNb6", "space_group": "R-3", "property": "altermagnetism and spin splitting", "method": {"name": "r²SCAN", "program": "dft", "known_error": "Its classing of a given order agreed with a second analysis for all 137 antiferromagnets in our tests, so it is as sure as the calculated order and structure."}, "notes": ["The values leave out spin–orbit coupling."], "caution": "The crystal's structure or ground state is in some doubt; see the notes after the results.", "values": {"is_altermagnet": false, "largest_spin_moment_within_a_sphere_μB": 0.38}, "structure": {"cell": {"a": 7.299, "c": 17.386}, "sites": [["Ti", "6c", 0, 0, 0.4196], ["Ti", "18f", 0.0534, 0.2542, 0.1314], ["Ta", "3a", 0, 0, 0], ["Nb", "18f", 0.017, 0.776, 0.7096]], "relaxed_in": "r²SCAN", "starting_structure": "a calculated one from the Alexandria database"}, "ground_state": {"method": "r²SCAN", "program": "dft", "energy_above_hull_meV_per_atom": 84, "magnetic_order": "antiferromagnetic", "kind_of_order_is_decided_in_this_method": false}, "notes_on_the_results": {"notes": ["In the calculated order, spins are parallel out to 2.78 Å, and opposed in all of the Ti1–Ti1 pairs at 2.80 Å and in half of the Ti2–Ti2 pairs at 2.93 Å. An element's sites are numbered as they come in the structure. The real crystal's pattern can be another.", "It isn't an altermagnet, since a translation takes one spin's atoms to the other's, which makes the two spins' bands the same at every k-point. None of the orders that were searched is one.", "The remaining notes are on the crystal's structure and ground state.", "The magnetic order is undecided, since the lowest states are too close to rank with confidence. DFT often gives a metal weak moments that the real one lacks, so this one's may not be real."]}}